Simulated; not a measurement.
{"subject": "A step of wet etching: the Si–C bond of Si(OH)₂F–CH₂SiH₃, attacked in water by water, helped by NH₃, with 3 further water molecules", "context": "The cluster is a free molecule that stands for one site of SiC or SiCO, with no lattice to hold it. The etchant is met in ammonia and the SC-1 clean. Clusters and etchants are crossed systematically, so this needn't be a workable etch, and one step's rate isn't a film's etch rate.", "cluster_smiles": "O[Si:1](O)(F)[CH2:2][SiH3]", "etchant_smiles": "[OH2:3].N", "numbered_atoms": "1 is the centre, 2 leaves it, and 3 or an atom like it attacks. Protons on N, O, S and halogens are free to move, so the names are of the starting forms.", "total_charge": 0, "method": {"search": "A learned potential (OrbMol-v2), with a correction for the solvent that we fitted to DFT, searched at random for the complexes, intermediates and saddles, with protons passing directly or by way of the other molecules. It kept only paths on which the named etchant breaks the named bond, though a water may bind the centre too, and which leave the cluster's other bonds whole. So an attack by another of the molecules, on another bond or on a capping group may be faster. Most of that search ran on a quicker network that we taught to copy the potential, which then refined the lowest. All structures are closed shells, so no path by way of radicals, or of the solid's own electrons and holes, was searched.", "structures_and_vibrations": "B3LYP-D4 in PySCF, in a C-PCM continuum of water with SMD's radii (but at least 2 Å for metals), then converged the lowest candidates, followed each saddle downhill to both its ends by relaxations in short steps, and gave the vibrations, by differences of its forces. Its basis is def2-SVP on H to F, and def2-TZVP on heavier atoms without the main groups' f functions, with diffuse functions on N, chalcogens and halogens. Every structure, vibration and energy here is from DFT or beyond. ", "energies": "Final energies are single points by PySCF, in the def2-TZVPD basis with density fitting, in SMD's continuum of water at 25 °C, with SMD18's radii for Br and I and at least 2 Å for each metal. Elements past Kr have def2's scalar-relativistic core potentials, and there is no other relativity, no spin–orbit coupling and no counterpoise correction. The second continuum is C-PCM, with 1.2 times the van der Waals radii (1.32 Å for H, and at least 2.4 Å for metals) and no surface tensions. The values in a vacuum are on the same structures. There most ions with two or more negative charges don't bind their last electrons, which only the basis holds in. CCSD(T) is a composite estimate of its basis limit in a vacuum, with ωB97M-V's solvation energy added: Hartree–Fock in quadruple zeta, MP2's correlation extrapolated from triple and quadruple zeta (both by PySCF), and Psi4's DLPNO-CCSD(T) less its local MP2 in triple zeta, with its normal cut-offs, but for a tight one on pairs and looser ones on triples. The bases are jun-cc-pV(n+d)Z for H, B to F and Al to Cl, cc-pwCVnZ for the d block, and aug-cc-pwCVnZ less its highest diffuse shell for the heavier p block, with core potentials from Cu on. The d block's outer cores and the heavier p block's d shells are correlated, and other cores are frozen. On 14 small reactions of ours, the local approximation was 0.014 eV (0.6% of their mean size) from canonical CCSD(T) on average, and at most 0.04 eV (3%), and bound every complex a little too weakly.", "charges_and_bond_orders": "Charges, Wiberg's bond orders (both in intrinsic atomic orbitals) and frontier levels are ωB97M-V's in SMD. Atoms are numbered by their lines in that point's own structure, and angles are in degrees.", "free_energies": "A free energy adds to each method's energy the zero-point and thermal terms of a rigid rotor and harmonic oscillator, with Grimme's free-rotor entropy for soft modes, at 1 mol/L. Each state is the lowest arrangement that was found for it, with no symmetry number or entropy of conformers, so values are for one bond. Changes of conformer and of hydrogen bonds, the moves of protons away from an intermediate's centre or within the reactants' and products' complexes, and a metal's uptake of water are all taken to be fast.", "barriers_and_rates": "The barrier is the largest rise in free energy along the path, from the separate reactants, their complex, or any intermediate that is reached before that rise's top. B3LYP-D4, with estimated thermal terms, judges which minima off the path are so reached. But where such a minimum seemed deep enough to raise the barrier, and its way in lay within about 30 kJ/mol of that top, ωB97M-V at 25 °C settles it for all methods. Every method's barrier is along the path that is lowest by ωB97M-V, which needn't be its own lowest. Rates are Eyring's, with no tunnelling or recrossing. The continuum is that of pure water at 25 °C at every temperature, which is a rough stand-in for a hot or concentrated bath, and its own entropy is counted in the energy. Bringing molecules together costs a gas's entropy here, so a barrier from the separate reactants probably grows too fast with temperature, by roughly 15 kJ/mol in 100 K, and these rates give no reliable activation energy."}, "known_errors": "These calculations missed their check against measurements, in every method. On 31 measured rates of molecules in water, ωB97M-V's barriers are 13 kJ/mol (17%) off on average, which is over a hundredfold in rate. It orders 49 of 53 clearly different pairs of molecules' rates rightly, but its differences are about as far off as the measured ones are large. Against 19 etch rates of Si, Ge and their compounds, each taken as one site's barrier, it's 27 kJ/mol (30%) off, and orders only 16 of 21 clear pairs rightly, so it doesn't predict selectivities. Its 22 activation energies are 30 kJ/mol (51%) too low on average. No molecule tested an oxidation, fluoride's attack on Si, or any bond of Si or Ge but Si–O, and nothing tested HfO₂, ZrO₂, a low-k film or any III–V compound but AlN. Water's own path also runs in such a bath, so a barrier above water's doesn't mean that this etchant slows the step. In our own tests, three new searches in place of the one, with an earlier and less thorough way of following them up, moved 102 barriers by 4 kJ/mol (6%) on average, 13 of them by over 10, and by at most 26. Converging and vibrating the structures again in a triple-zeta basis on every atom moved 21 smaller cases' barriers by 1.2 kJ/mol (1.4%) on average, and by at most 4. The forces leave out the grid's response. Adding it, on a finer grid, moved 34 structures' free energies by 0.3 kJ/mol on average (0.4% of a typical barrier), and by at most 3.", "separate_reactants": {"about": "The zero of every level is the cluster alone at 1 mol/L, and the etchant together with its waters at 1 mol/L, each in the continuum.", "cluster": {"centre": "Si2", "centre's_charge": 1.91, "centre's_neighbours": [{"atoms": "Si2–C5", "group": "CH₂(Si), which leaves", "length_ang": 1.829, "bond_order": 0.81, "charge": -1.15}, {"atoms": "Si2–O1", "group": "OH", "length_ang": 1.635, "bond_order": 0.77, "charge": -0.91, "hydrogen_bonds_accepted": 0, "angle_from_the_leaving_atom": 110}, {"atoms": "Si2–O3", "group": "OH", "length_ang": 1.635, "bond_order": 0.77, "charge": -0.91, "hydrogen_bonds_accepted": 0, "angle_from_the_leaving_atom": 109}, {"atoms": "Si2–F4", "group": "F", "length_ang": 1.624, "bond_order": 0.62, "charge": -0.59, "hydrogen_bonds_accepted": 0, "angle_from_the_leaving_atom": 110}], "highest_filled_eV": -11.272, "lowest_empty_eV": 0.721}, "etchant_with_its_waters": {"molecules": "NH₃ + 4 H₂O", "highest_filled_eV": -10.638, "imaginary_modes_counted_as_real_per_cm": ["34i"]}}, "mechanism": "associative: the centre takes a new group, and the bond breaks afterwards", "lowest_path_found": [{"point": "the reactants' complex", "molecules": "Si₂CH₆O₂F⁻ + NH₄⁺ + 4 H₂O", "free_energy_at_25_C_kJ_per_mol": {"ωB97M-V": 15.5, "PBE0-D3(BJ)": 6.3, "r²SCAN-D4": 3.3, "LC-ωPBE-D3(BJ)": 11.8, "ωB97M-V in C-PCM": 20.1}, "energy_without_thermal_terms_by_ωB97M-V_kJ_per_mol": -54.2, "centre": "Si2", "centre's_charge": 1.84, "centre's_neighbours": [{"atoms": "Si2–C5", "group": "CH₂(Si), which leaves", "length_ang": 1.853, "bond_order": 0.76, "charge": -1.14}, {"atoms": "Si2–O1", "group": "O", "length_ang": 1.593, "bond_order": 0.93, "charge": -1.04, "hydrogen_bonds_accepted": 3, "angle_from_the_leaving_atom": 116}, {"atoms": "Si2–O3", "group": "OH", "length_ang": 1.648, "bond_order": 0.75, "charge": -0.94, "hydrogen_bonds_accepted": 0, "angle_from_the_leaving_atom": 108}, {"atoms": "Si2–F4", "group": "F", "length_ang": 1.648, "bond_order": 0.58, "charge": -0.61, "hydrogen_bonds_accepted": 0, "angle_from_the_leaving_atom": 106}]}, {"point": "saddle 1", "what": "Between the two ends of its descents, Si2–O9 forms and H24 moves from O9 to N8.", "unstable_mode_per_cm": "500i", "that_mode_mostly_changes": ["N8–H24", "O9–H24"], "free_energy_at_25_C_kJ_per_mol": {"ωB97M-V": 49.2, "PBE0-D3(BJ)": 46.6, "r²SCAN-D4": 38.4, "LC-ωPBE-D3(BJ)": 47.9, "ωB97M-V in C-PCM": 55.4}, "energy_without_thermal_terms_by_ωB97M-V_kJ_per_mol": -15.1, "centre": "Si2", "centre's_charge": 1.83, "centre's_neighbours": [{"atoms": "Si2–C5", "group": "CH₂(Si), which leaves", "length_ang": 1.869, "bond_order": 0.76, "charge": -1.12}, {"atoms": "Si2–O1", "group": "OH", "length_ang": 1.667, "bond_order": 0.73, "charge": -0.91, "hydrogen_bonds_accepted": 0, "angle_from_the_leaving_atom": 121}, {"atoms": "Si2–O3", "group": "OH", "length_ang": 1.656, "bond_order": 0.73, "charge": -0.9, "hydrogen_bonds_accepted": 1, "angle_from_the_leaving_atom": 119}, {"atoms": "Si2–F4", "group": "F", "length_ang": 1.685, "bond_order": 0.52, "charge": -0.65, "hydrogen_bonds_accepted": 0, "angle_from_the_leaving_atom": 96}, {"atoms": "Si2–O9", "group": "OH₂", "length_ang": 2.116, "bond_order": 0.29, "charge": -0.76, "hydrogen_bonds_accepted": 1, "angle_from_the_leaving_atom": 88}], "other_changing_bonds": [{"atoms": "N8–H24", "length_ang": 1.371, "bond_order": 0.37}, {"atoms": "O9–H24", "length_ang": 1.151, "bond_order": 0.49}]}, {"point": "intermediate 1", "what": "an adduct", "molecules": "Si₂CH₈O₃F⁻ + NH₄⁺ + 3 H₂O", "free_energy_at_25_C_kJ_per_mol": {"ωB97M-V": 30.4, "PBE0-D3(BJ)": 28.7, "r²SCAN-D4": 23.3, "LC-ωPBE-D3(BJ)": 28.7, "ωB97M-V in C-PCM": 34.5}, "energy_without_thermal_terms_by_ωB97M-V_kJ_per_mol": -51.2, "centre": "Si2", "centre's_charge": 1.81, "centre's_neighbours": [{"atoms": "Si2–C5", "group": "CH₂(Si), which leaves", "length_ang": 1.884, "bond_order": 0.73, "charge": -1.12}, {"atoms": "Si2–O1", "group": "OH", "length_ang": 1.688, "bond_order": 0.71, "charge": -0.92, "hydrogen_bonds_accepted": 0, "angle_from_the_leaving_atom": 119}, {"atoms": "Si2–O3", "group": "OH", "length_ang": 1.701, "bond_order": 0.66, "charge": -0.88, "hydrogen_bonds_accepted": 1, "angle_from_the_leaving_atom": 120}, {"atoms": "Si2–F4", "group": "F", "length_ang": 1.775, "bond_order": 0.45, "charge": -0.68, "hydrogen_bonds_accepted": 0, "angle_from_the_leaving_atom": 91}, {"atoms": "Si2–O9", "group": "OH", "length_ang": 1.793, "bond_order": 0.51, "charge": -0.86, "hydrogen_bonds_accepted": 2, "angle_from_the_leaving_atom": 95}], "imaginary_modes_counted_as_real_per_cm": ["10i"]}, {"point": "saddle 2", "what": "Between the two ends of its descents, Si2–C5 breaks and H26 moves from O10 to C5.", "unstable_mode_per_cm": "301i", "that_mode_mostly_changes": ["C5–H26"], "free_energy_at_25_C_kJ_per_mol": {"ωB97M-V": 127.7, "PBE0-D3(BJ)": 121.4, "r²SCAN-D4": 116.1, "LC-ωPBE-D3(BJ)": 137.2, "ωB97M-V in C-PCM": 130.1}, "energy_without_thermal_terms_by_ωB97M-V_kJ_per_mol": 62.6, "centre": "Si2", "centre's_charge": 1.96, "centre's_neighbours": [{"atoms": "Si2–C5", "group": "CH₂(Si), which leaves", "length_ang": 2.809, "bond_order": 0.14, "charge": -1.23}, {"atoms": "Si2–O1", "group": "OH", "length_ang": 1.638, "bond_order": 0.76, "charge": -0.91, "hydrogen_bonds_accepted": 0, "angle_from_the_leaving_atom": 84}, {"atoms": "Si2–O3", "group": "OH", "length_ang": 1.651, "bond_order": 0.71, "charge": -0.88, "hydrogen_bonds_accepted": 1, "angle_from_the_leaving_atom": 84}, {"atoms": "Si2–F4", "group": "F", "length_ang": 1.623, "bond_order": 0.6, "charge": -0.6, "hydrogen_bonds_accepted": 0, "angle_from_the_leaving_atom": 174}, {"atoms": "Si2–O10", "group": "OH", "length_ang": 1.643, "bond_order": 0.73, "charge": -0.93, "hydrogen_bonds_accepted": 1, "angle_from_the_leaving_atom": 72}], "other_changing_bonds": [{"atoms": "C5–H26", "length_ang": 1.853, "bond_order": 0.15}, {"atoms": "O10–H26", "length_ang": 1.025, "bond_order": 0.66}]}, {"point": "the products' complex", "molecules": "SiH₂O₃F⁻ + SiCH₆ + NH₄⁺ + 3 H₂O", "free_energy_at_25_C_kJ_per_mol": {"ωB97M-V": -68.5, "PBE0-D3(BJ)": -70.0, "r²SCAN-D4": -82.3, "LC-ωPBE-D3(BJ)": -69.7, "ωB97M-V in C-PCM": -62.1}, "energy_without_thermal_terms_by_ωB97M-V_kJ_per_mol": -125.9, "centre": "Si2", "centre's_charge": 1.94, "centre's_neighbours": [{"atoms": "Si2–C5", "group": "CH₃(Si), which leaves", "length_ang": 4.13, "bond_order": 0, "charge": -0.88}, {"atoms": "Si2–O1", "group": "O", "length_ang": 1.584, "bond_order": 0.93, "charge": -1.04, "hydrogen_bonds_accepted": 3}, {"atoms": "Si2–O3", "group": "OH", "length_ang": 1.65, "bond_order": 0.72, "charge": -0.92, "hydrogen_bonds_accepted": 0}, {"atoms": "Si2–F4", "group": "F", "length_ang": 1.633, "bond_order": 0.58, "charge": -0.61, "hydrogen_bonds_accepted": 0}, {"atoms": "Si2–O9", "group": "OH", "length_ang": 1.628, "bond_order": 0.77, "charge": -0.95, "hydrogen_bonds_accepted": 0}]}], "barrier": {"at_25_C_kJ_per_mol": {"ωB97M-V": 127.7, "PBE0-D3(BJ)": 121.4, "r²SCAN-D4": 116.1, "LC-ωPBE-D3(BJ)": 137.2, "ωB97M-V in C-PCM": 130.1}, "range_over_the_methods_kJ_per_mol": 21.1, "that_range_as_percent_of_ωB97M-V's_barrier": 17, "by_ωB97M-V_it_runs": "from the separate reactants to saddle 2", "its_parts_by_ωB97M-V_kJ_per_mol": {"energy_in_a_vacuum": 45.5, "the_continuum": 17.1, "zero_point_energy": 8.0, "thermal_enthalpy": -2.5, "minus_T_times_entropy": 59.7}, "the_same_rise_by_the_structures'_B3LYP-D4_kJ_per_mol": 141.9}, "rates": [{"celsius": 25, "barrier_by_ωB97M-V_kJ_per_mol": 127.7, "log10_of_the_rate_per_second_with_1_mol_per_L_of_etchant": {"ωB97M-V": -9.6, "PBE0-D3(BJ)": -8.5, "r²SCAN-D4": -7.5, "LC-ωPBE-D3(BJ)": -11.3, "ωB97M-V in C-PCM": -10.0}, "log10_of_the_dilute_rate_constant_from_the_separate_reactants_by_ωB97M-V_L_per_mol_s": -9.6}, {"celsius": 80, "barrier_by_ωB97M-V_kJ_per_mol": 138.9, "log10_of_the_rate_per_second_with_1_mol_per_L_of_etchant": {"ωB97M-V": -7.7, "PBE0-D3(BJ)": -6.8, "r²SCAN-D4": -6.0, "LC-ωPBE-D3(BJ)": -9.1, "ωB97M-V in C-PCM": -8.0}}], "net_reaction": {"about": "That bond's reaction with the neutral reagent, between separate molecules in the continuum with no explicit water, each at 1 mol/L but for water, which is pure. Against eight measured equilibria, ωB97M-V's net reactions are 28 kJ/mol (109%) too favourable for the four in which HF replaces a borate's OH, and 6 (47%) off on average for the rest.", "smiles": "O + O[Si](O)(F)C[SiH3] >> C[SiH3] + O[Si](O)(O)F", "free_energy_at_25_C_kJ_per_mol": {"ωB97M-V": -90.7, "PBE0-D3(BJ)": -85.3, "r²SCAN-D4": -95.6, "LC-ωPBE-D3(BJ)": -84.2, "CCSD(T)": -92.0, "ωB97M-V in C-PCM": -96.8}, "energy_without_thermal_terms_by_ωB97M-V_kJ_per_mol": -76.7}, "starts_in_the_search": 8425, "series": ["Si–CH₂SiH₃, with OH or F on the centre, in which what changes is the number of F groups on the centre", "Si(OH)₂F–CH₂SiH₃ with each etchant"], "structures_ang": {"the separate cluster": ["O 1.239 -0.969 -1.337", "Si 0.697 -0.942 0.206", "O -0.572 -1.939 0.470", "F 1.916 -1.478 1.137", "C 0.239 0.766 0.675", "Si -1.131 1.597 -0.307", "H 1.563 -1.793 -1.733", "H -0.510 -2.887 0.274", "H -0.060 0.757 1.738", "H 1.142 1.397 0.601", "H -0.752 1.716 -1.737", "H -1.381 2.959 0.229", "H -2.391 0.817 -0.216"], "the reactants' complex": ["O -0.028 0.609 0.361", "Si 1.173 -0.409 0.115", "O 0.910 -1.481 -1.109", "F 1.324 -1.339 1.467", "C 2.836 0.359 -0.160", "Si 2.992 1.536 -1.607", "O 0.389 3.122 1.148", "N -1.793 -0.127 2.244", "O -2.133 0.632 -1.227", "O -2.391 -2.710 1.230", "O -1.775 -2.032 -1.366", "H -1.076 0.225 1.532", "H -0.022 -1.769 -1.260", "H 3.582 -0.445 -0.291", "H 3.118 0.911 0.754", "H 2.097 2.712 -1.440", "H 2.636 0.868 -2.887", "H 4.385 2.043 -1.732", "H 0.938 3.523 0.459", "H 0.255 2.181 0.841", "H -1.387 -0.130 3.185", "H -2.622 0.476 2.243", "H -2.065 -1.099 1.972", "H -1.930 1.119 -2.040", "H -1.303 0.691 -0.664", "H -2.182 -2.551 0.278", "H -1.734 -3.359 1.525", "H -2.033 -1.074 -1.439", "H -2.160 -2.481 -2.133"], "saddle 1": ["O 1.523 0.512 -2.054", "Si 0.659 1.105 -0.758", "O 1.286 0.958 0.768", "F 1.265 2.660 -0.988", "C -1.139 1.580 -0.947", "Si -1.806 1.418 -2.686", "O 2.135 -1.314 1.998", "N -1.216 -1.191 1.659", "O 0.011 -0.895 -0.523", "O 1.980 -2.783 -0.313", "O -0.477 1.643 2.814", "H 1.480 -0.446 -2.177", "H -2.213 -1.385 1.543", "H -1.781 0.975 -0.288", "H -1.256 2.635 -0.647", "H -1.039 2.257 -3.643", "H -3.233 1.835 -2.757", "H -1.726 0.006 -3.150", "H 1.536 0.082 1.157", "H 2.198 -1.961 1.255", "H -0.818 -1.945 2.223", "H 3.049 -1.167 2.285", "H -1.126 -0.318 2.193", "H -0.567 -1.052 0.459", "H -0.592 -1.180 -1.229", "H 1.231 -2.160 -0.489", "H 1.573 -3.661 -0.252", "H -1.103 2.293 2.464", "H 0.168 1.502 2.083"], "intermediate 1": ["O 2.712 0.733 -0.946", "Si 1.588 -0.461 -0.546", "O 0.885 -0.517 1.003", "F 2.908 -1.468 0.081", "C 1.144 -1.778 -1.818", "Si 0.052 -3.143 -1.166", "O 0.313 1.774 2.421", "N -2.267 0.195 -0.012", "O 0.252 0.650 -0.992", "O -2.351 1.289 2.595", "O 0.318 3.171 0.017", "H 3.624 0.445 -0.794", "H 1.391 -1.083 1.603", "H 2.066 -2.258 -2.188", "H 0.628 -1.334 -2.686", "H -0.217 -4.174 -2.206", "H -1.270 -2.626 -0.717", "H 0.674 -3.837 -0.007", "H 0.324 2.424 1.681", "H 0.542 0.930 1.962", "H -2.358 0.613 0.945", "H -2.963 0.615 -0.636", "H -2.438 -0.814 0.038", "H -1.294 0.364 -0.396", "H 0.203 0.803 -1.946", "H -1.386 1.530 2.615", "H -2.825 2.131 2.671", "H 0.293 2.265 -0.394", "H -0.547 3.560 -0.181"], "saddle 2": ["O 2.682 2.118 1.048", "Si 1.579 0.917 0.898", "O 0.012 1.341 1.201", "F 1.879 0.086 2.259", "C 1.085 2.099 -1.602", "Si -0.295 1.569 -2.663", "O -2.451 -1.145 -0.597", "N 0.078 -2.449 -0.320", "O -0.371 -2.785 2.478", "O 1.834 -0.212 -0.268", "O -1.854 -0.499 2.044", "H 2.727 2.717 0.286", "H -0.418 1.830 0.482", "H 0.824 3.034 -1.072", "H 2.005 2.290 -2.186", "H -1.534 1.337 -1.845", "H -0.786 2.454 -3.781", "H -0.017 0.263 -3.341", "H -2.303 -0.325 -1.095", "H -2.382 -0.876 0.348", "H 0.013 -2.744 0.678", "H -0.848 -2.053 -0.594", "H 0.795 -1.698 -0.393", "H -0.909 -1.958 2.463", "H 0.410 -2.568 3.010", "H 1.596 0.405 -1.050", "H 0.324 -3.243 -0.917", "H -2.471 -0.120 2.689", "H -1.203 0.214 1.842"], "the products' complex": ["O -1.080 0.046 0.495", "Si -1.740 0.305 -0.922", "O -3.366 0.580 -0.902", "F -1.102 1.663 -1.567", "C 2.253 0.053 -1.949", "Si 2.713 1.141 -0.503", "O 0.075 -2.939 -1.496", "N -0.052 1.864 2.095", "O -1.545 -0.860 -2.042", "O -2.654 -0.769 2.538", "O 0.590 -1.956 0.980", "H 1.478 -1.576 1.059", "H -3.695 1.272 -0.310", "H 2.328 0.611 -2.895", "H 1.222 -0.317 -1.846", "H 4.115 1.625 -0.619", "H 2.597 0.400 0.783", "H 1.826 2.331 -0.413", "H -0.420 -3.767 -1.399", "H 0.339 -2.684 -0.574", "H 0.245 2.702 1.583", "H -0.750 2.133 2.796", "H 0.762 1.466 2.575", "H -0.474 1.136 1.410", "H -0.953 -1.637 -1.849", "H -3.520 -0.360 2.396", "H -2.106 -0.471 1.764", "H 2.925 -0.819 -2.005", "H -0.013 -1.174 0.816"]}, "run_times": ["search by a learned potential (OrbMol-v2) plus a model of solvation (29 atoms): 723 s on 32 vCPUs (AMD EPYC).", "convergence of saddles, with the descents to their ends, by B3LYP-D4 in C-PCM water, in PySCF, 2 runs (29 atoms): 728 to 778 s each on 8 vCPUs (Intel Xeon).", "relaxation of the lowest candidates by B3LYP-D4 in C-PCM water, in PySCF, 3 runs (29 atoms): 387 to 508 s each on 8 vCPUs (AMD EPYC, Intel Xeon).", "vibrations by B3LYP-D4 in C-PCM water, in PySCF, 5 runs (29 atoms): 918 to 1,448 s each on 16 vCPUs (AMD EPYC, Intel Xeon).", "search by a learned potential (OrbMol-v2) plus a model of solvation, 2 runs (13 to 16 atoms): 39 to 433 s each on 16 vCPUs (AMD EPYC).", "relaxation of the lowest candidates by B3LYP-D4 in C-PCM water, in PySCF, 5 runs (3 to 16 atoms): 17 to 165 s each on 4 vCPUs (AMD EPYC, Intel Xeon).", "vibrations by B3LYP-D4 in C-PCM water, in PySCF, 5 runs (3 to 16 atoms): 7 to 311 s each on 4 vCPUs (AMD EPYC, Intel Xeon).", "search by a learned potential (OrbMol-v2) plus a model of solvation, 3 runs (3 to 8 atoms): 10 to 142 s each on 4 vCPUs (AMD EPYC, Intel Xeon).", "def2-TZVPD single points in PySCF, in four functionals in SMD water, and in ωB97M-V also in C-PCM and a vacuum, 10 runs (3 to 29 atoms): 18 to 1,267 s each on 4 vCPUs (AMD EPYC, Intel Xeon)."]}